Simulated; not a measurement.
{"formula": "MgP4O11", "space_group": "P2_1/c", "property": "electronic permittivity and Born charges", "method": {"name": "HSE06 perturbation theory, with the ions held, on the structure from r²SCAN", "program": "dft", "known_error": "In our tests of HSE06 on 19 crystals without moments, the electronic permittivity was typically 2% from the measured one, and at worst 35% too low."}, "notes": ["The indices and the reflectance, at normal incidence, hold well below the gap and above the vibrations, and the polarisability is by Clausius and Mossotti's relation. A single permittivity is a mean over directions, and the single index and the reflectance follow from the mean electronic permittivity. The principal indices are listed lowest first, and the birefringence is their spread.", "Tensors have x along a and y in the plane of a and b, and a Born tensor is that of the atom at its site's listed position, with a row for each direction of the field. An element's sites are numbered in the structure's order.", "The structure's stability wasn't tested in HSE06.", "The remaining notes are on the crystal's structure and ground state.", "The gap in r²SCAN is typically 20 to 30% too narrow, by our tests."], "structure": {"cell": {"a": 5.367, "b": 22.275, "c": 7.466, "beta": 110.93}, "sites": [["Mg", "4e", 0.0012, 0.114, 0.1343], ["P", "4e", 0.306, 0.5712, 0.8062], ["P", "4e", 0.3296, 0.1788, 0.5565], ["P", "4e", 0.3962, 0.5358, 0.2013], ["P", "4e", 0.4018, 0.1947, 0.9704], ["O", "4e", 0.0749, 0.5741, 0.6291], ["O", "4e", 0.095, 0.1559, 0.4023], ["O", "4e", 0.1946, 0.1811, 0.0504], ["O", "4e", 0.2101, 0.5467, 0.3011], ["O", "4e", 0.2281, 0.5448, 0.9723], ["O", "4e", 0.2599, 0.1941, 0.737], ["O", "4e", 0.344, 0.6624, 0.4775], ["O", "4e", 0.3442, 0.066, 0.2529], ["O", "4e", 0.4211, 0.6357, 0.8775], ["O", "4e", 0.4425, 0.0367, 0.7013], ["O", "4e", 0.4714, 0.2343, 0.5058]], "relaxed_in": "r²SCAN", "starting_structure": "a measured one from the Crystallography Open Database"}, "values": {"electronic_permittivity": 2.31, "refractive_index": 1.52, "principal_refractive_indices": [1.498, 1.53, 1.53], "birefringence": 0.032, "reflectance_below_the_gap": 0.042, "electronic_polarisability_Å3_per_formula_unit": 15.1, "electronic_permittivity_tensor": [[2.25, 0, -0.03], [0, 2.34, 0], [-0.03, 0, 2.33]], "born_charges_e": [{"site": "Mg", "mean": 2.41, "tensor": [[2.48, 0.29, 0.31], [-0.08, 2.21, -0.07], [-0.01, -0.14, 2.54]]}, {"site": "P1", "mean": 3.6, "tensor": [[3.15, 0.45, 0.16], [-0.29, 4.09, -0.1], [-0.15, -0.24, 3.57]]}, {"site": "P2", "mean": 3.71, "tensor": [[3.13, -0.15, -0.06], [-0.22, 4.21, -0.23], [-0.46, -0.08, 3.78]]}, {"site": "P3", "mean": 3.37, "tensor": [[3.21, -0.32, -0.46], [-0.19, 3.5, -0.09], [-0.01, 0.11, 3.39]]}, {"site": "P4", "mean": 3.51, "tensor": [[3.0, -0.42, -0.59], [0.01, 3.83, 0.23], [-0.03, 0.29, 3.7]]}, {"site": "O1", "mean": -1.34, "tensor": [[-1.13, 0.02, -0.32], [0.07, -1.08, 0.23], [-0.24, 0.24, -1.8]]}, {"site": "O2", "mean": -1.35, "tensor": [[-1.13, -0.17, -0.27], [-0.13, -1.23, -0.3], [-0.24, -0.3, -1.68]]}, {"site": "O3", "mean": -1.39, "tensor": [[-1.67, -0.29, 0.34], [-0.4, -1.31, 0.15], [0.38, 0.08, -1.19]]}, {"site": "O4", "mean": -1.38, "tensor": [[-1.76, 0.3, 0.37], [0.34, -1.16, -0.17], [0.45, -0.22, -1.22]]}, {"site": "O5", "mean": -1.58, "tensor": [[-1.09, -0.15, 0.36], [-0.11, -1.05, 0.59], [0.31, 0.46, -2.62]]}, {"site": "O6", "mean": -1.7, "tensor": [[-1.01, 0.14, 0.63], [0.16, -0.99, -0.35], [0.55, -0.25, -3.11]]}, {"site": "O7", "mean": -1.4, "tensor": [[-1.66, -0.45, -0.14], [-0.56, -1.33, -0.13], [-0.29, -0.18, -1.2]]}, {"site": "O8", "mean": -1.38, "tensor": [[-1.63, 0.31, -0.14], [0.47, -1.36, 0.16], [-0.31, 0.25, -1.17]]}, {"site": "O9", "mean": -1.75, "tensor": [[-1.45, -0.97, -0.41], [-1.17, -2.7, -0.67], [-0.27, -0.38, -1.09]]}, {"site": "O10", "mean": -1.6, "tensor": [[-1.44, -0.66, 0.05], [-0.94, -2.5, 0.02], [0.07, -0.02, -0.87]]}, {"site": "O11", "mean": -1.72, "tensor": [[-0.99, -0.42, 0.17], [-0.46, -3.13, 0.45], [0.26, 0.72, -1.04]]}]}, "ground_state": {"method": "r²SCAN", "program": "dft", "energy_above_hull_meV_per_atom": 0, "magnetic_order": "none"}, "run_times": {"this_property": ["HSE06 single point (64 atoms, 6 k-points): 39 s on 16 vCPUs (AMD EPYC).", "HSE06 DFPT permittivity and Born charges with their ground state (64 atoms, 6 k-points, further k-points of its own for the field's response): 3.2 min on 32 vCPUs (AMD EPYC).", "Together these used 1.9 vCPU-hours."]}}